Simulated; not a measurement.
{"formula": "LiNb3O8", "space_group": "P2_1/c", "property": "the electronic and static permittivities, Born charges and optical vibrations at Γ", "method": {"name": "the dielectric response, starting from the crystal as relaxed in r²SCAN+D3", "program": "our DFT code", "run_in": "r²SCAN+D3", "as_run": ["Our DFT code calculated the response to a field and the vibrations at Γ by perturbation theory in r²SCAN+D3, for the relaxed crystal. The k-mesh may be coarse for the vibrations. It wasn't refined further, since a small error in their forces would change the static permittivity by under 4%."], "by_quantity": ["birefringence: r²SCAN+D3, of the electrons alone, at long wavelengths; in size", "refractive index: r²SCAN+D3, of the electrons alone, at long wavelengths"], "in_general": "Perturbation theory gives the electronic permittivity and, except in most magnets, the Born charges. Where it can't take the ground state's functional, another stands in. Harmonic vibrations give the ions' part. Against measurements, r²SCAN's electronic permittivity was typically 5% off (HSE06's 2%), at worst 31% high or 66% low, and the top frequency 3%. Across 120 crystals, r²SCAN's static permittivity was typically 4% off below 20, and 21% above. Our DFT code gives the electrons' response and force constants. A repeat uses VASP. Our own scripts take slopes where runs give only forces or Berry phases, impose symmetry and sum rules, find the modes, and apply Gonze and Lee's formulas."}, "caution": "Some of these results are doubtful; see the notes after them.", "values": {"electronic_permittivity": 5.19, "static_permittivity": 33.5, "refractive_index": 2.279, "birefringence": 0.102, "lowest_optical_vibration_at_Γ_in_cm⁻¹": 61, "highest_vibration_at_Γ_without_the_longitudinal_shift_in_cm⁻¹": 906, "highest_vibration_at_Γ_with_the_longitudinal_shift_in_cm⁻¹": 915}, "structure": {"cell": {"a": 7.453, "b": 5.006, "c": 15.26, "beta": 107.39}, "sites": [["Li", "4e", 0.2415, 0.2431, 0.0802], ["Nb", "4e", 0.0196, 0.7435, 0.1647], ["Nb", "4e", 0.2511, 0.7469, 0.4262], ["Nb", "4e", 0.4904, 0.2346, 0.3313], ["O", "4e", 0.0023, 0.0652, 0.0983], ["O", "4e", 0.0863, 0.5822, 0.7842], ["O", "4e", 0.1479, 0.0694, 0.452], ["O", "4e", 0.2373, 0.5954, 0.1552], ["O", "4e", 0.2769, 0.0797, 0.8449], ["O", "4e", 0.353, 0.6007, 0.5399], ["O", "4e", 0.4125, 0.0686, 0.217], ["O", "4e", 0.4623, 0.5775, 0.9]], "relaxed_in": "r²SCAN+D3", "starting_structure": "a measured one from the Crystallography Open Database"}, "notes_on_the_results": {"notes": ["Our DFT code calculated the response to a field and the vibrations at Γ by perturbation theory in r²SCAN+D3, for the relaxed crystal. The k-mesh may be coarse for the vibrations. It wasn't refined further, since a small error in their forces would change the static permittivity by under 4%.", "Electronic permittivity ε∞, with the ions held: 5.41 along b, and from 4.95 to 5.22 in the plane of a and c, with a mean of 5.19. Well below the gap and above the vibrations, the mean gives a refractive index of 2.279, and the birefringence is 0.102.", "Born charges in e, as means over directions, with their range over an element's sites: Li +1.34, Nb +6.27 to +7.42, O −2.80 to −2.46.", "Static permittivity, with the ions free and the cell held: 36.7 along b, and from 23.7 to 40.0 in the plane of a and c, with a mean of 33.5. Of the 28.3 that the ions add to the mean, 2.88 comes from the vibration at 81 cm⁻¹ (kinetic energy 86% Nb and 12% O) and 2.87 from that at 227 cm⁻¹ (52% O, 30% Nb and 18% Li). The polar vibrations' mean frequency, weighted by what each adds and taken over inverse squares, is 174 cm⁻¹.", "Optical vibrations at Γ, without the longitudinal shift, run from 61 to 906 cm⁻¹, and number 141. The lowest one's kinetic energy is 79% Nb and 20% O, and the highest one's 95% O. With the field that a long polar wave brings, the highest frequency in any direction is 915 cm⁻¹."]}, "run_times": {"this_calculation": ["Our DFT code, r²SCAN+D3 DFPT Γ-point phonons, permittivity and Born charges with their ground state (48 atoms, 18 k-points, 18-point k-mesh for the density and further k-points of its own for the field's response): 2.0 min on 16 vCPUs (AMD EPYC)."]}}